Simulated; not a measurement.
{"formula": "Y2Pd5Ga3", "space_group": "Cmc2_1", "property": "orbital make-up of the electronic states", "method": {"name": "r²SCAN, with Löwdin's projections of the states", "program": "our DFT code", "known_error": "In our tests on 61 crystals, our DFT code and VASP agreed within 0.05 eV on a centre and 1 point on a share nine times in ten, but another choice of orbitals often changes a share by 10 to 60% of itself, and typically moves a centre by 0.1 eV, or by 0.3 for an early metal's d and 0.7 for a metal's p."}, "notes": ["Our DFT code projects the states on free atoms' orbitals, made orthogonal by Löwdin's method, and our own script averages over energy, so counts and shares are approximate.", "A shell's centre is the mean energy of the middle 80% of its filled states, over all its element's atoms, and its marks are the means around their 10% and 90% points. Its count includes its share of the bonds, so a formally empty shell has one too.", "Energies are from the Fermi level, and states are counted down to −12 eV, or −17 for Y 4d, Ga 4s and Ga 4p. A shell may have gaps between its marks, so its centre is a mean and needn't be a level. Weight in a distant band can pull a mark far out, and the centre too.", "Densities of states are of both spins, and are converged to about 5%, except beside narrow peaks and in dips. Those at the Fermi level are averaged over about 0.1 eV, so beside a steep edge they take in its tail.", "The rest of the states lies in shells that aren't named, such as most elements' outer s, or in no orbital, as between the atoms. Most metals' empty p shells aren't projected on, so their neighbours' counts and shares take in part of that weight.", "The d shell of Y is wide enough to take in part of the neighbours' states, so its weight in the filled states and at the Fermi level can be too high."], "structure": {"cell": {"a": 4.154, "b": 24.827, "c": 6.746}, "sites": [["Y", "4a", 0, 0.0263, 0], ["Y", "4a", 0, 0.3243, 0.0467], ["Pd", "4a", 0, 0.0975, 0.6244], ["Pd", "4a", 0, 0.1964, 0.87], ["Pd", "4a", 0, 0.2268, 0.2944], ["Pd", "4a", 0, 0.3814, 0.4574], ["Pd", "4a", 0, 0.4417, 0.8176], ["Ga", "4a", 0, 0.1265, 0.2273], ["Ga", "4a", 0, 0.2829, 0.5961], ["Ga", "4a", 0, 0.4563, 0.1904]], "relaxed_in": "r²SCAN", "starting_structure": "a calculated one from the Alexandria database"}, "values": {"filled_shells": {"Y 4d": {"electrons_per_atom": 2.0, "centre_eV": -2.66, "lower_mark_eV": -6.3, "upper_mark_eV": -0.3}, "Pd 4d": {"electrons_per_atom": 9.3, "centre_eV": -3.29, "lower_mark_eV": -4.7, "upper_mark_eV": -1.8}, "Ga 4s": {"electrons_per_atom": 1.2, "centre_eV": -6.79, "lower_mark_eV": -8.6, "upper_mark_eV": -1.7}, "Ga 4p": {"electrons_per_atom": 2.2, "centre_eV": -3.08, "lower_mark_eV": -5.7, "upper_mark_eV": -0.5}}, "states_at_the_fermi_level_per_eV_per_atom": 0.4, "mean_states_per_eV_per_atom_in_ranges_from_the_fermi_level": {"−1.5 to 0 eV": 0.45, "−0.3 to 0 eV": 0.4, "0 to 0.3 eV": 0.35, "0 to 1.5 eV": 0.43}, "shares_at_the_fermi_level_percent": {"Ga 4p": 32, "Y 4d": 30, "Pd 4d": 22, "Ga 4s": 4, "the rest": 12}, "states_at_the_fermi_level_per_eV_per_atom_of_its_element": {"Y 4d": 0.61, "Pd 4d": 0.18, "Ga 4s": 0.051, "Ga 4p": 0.43}}, "ground_state": {"method": "r²SCAN", "program": "our DFT code", "energy_above_hull_meV_per_atom": 37, "magnetic_order": "none"}, "notes_on_the_results": {"notes": ["Within 1.5 eV of the Fermi level the density of states, per eV and atom and averaged over about 0.1 eV, is highest (0.63) at the lower end of that range. Within 1.5 eV of the Fermi level it is lowest (0.33) at +0.15 eV."]}, "run_times": {"this_property": ["Our DFT code, r²SCAN single point with density of states (20 atoms, 486 k-points, 2,560-point k-mesh for the density of states): 11 min on 16 vCPUs (Intel Xeon)."]}}